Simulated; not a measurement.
{"title": "A matched pair for the selective deposition of Al₂O₃: AlMe₃, with SiMe₂(NMe₂)₂ as the inhibitor, on Ru(0001) and on Al₂O₃", "precursor": "AlMe₃ [trimethylaluminium]", "inhibitor": "SiMe₂(NMe₂)₂ [bis(dimethylamino)dimethylsilane]", "co-reactant": "H₂O [water]", "series": ["Selective deposition: each precursor, after SiMe₂(NMe₂)₂ [bis(dimethylamino)dimethylsilane], on two surfaces. The first is bare Ru(0001), and the second is amorphous Al₂O₃ with 7.2 OH per nm²", "Selective deposition: AlMe₃ [trimethylaluminium], after each inhibitor, on two surfaces. The first is bare Ru(0001), and the second is amorphous Al₂O₃ with 7.2 OH per nm²"], "method": "Plane-wave PAW DFT, on periodic slabs. Learned potentials quenched any glass and proposed the poses and paths, and r²SCAN+rVV10 refined the lowest, so it gives the structures, bond lengths and charges. The other functionals' energies are single points on those structures, with hybrids only where the slab has a gap. A lower pose or path may exist, and only a few sorts of first reaction were searched. On a layer those were up to three sorts at what is left of the surface, and one attack on the inhibitor.", "known_errors": "Such calculations failed our test of whether they predict a measured selectivity. A kinetic rule, which we fixed beforehand, turned their energies into a call of growth on one surface, on the other, or with no selectivity. It was right for 22 of 50 published cases (44%), where always saying “no selectivity” is right for 25. Of the 25 selective cases it got 6 and had 3 backwards, and it called 9 of the other 25 selective. Where all the functionals agreed it was right for 19 of 38. On 24 further cases it got 11, as does that same guess. This tests the slabs, the energies and that rule together, and says nothing of any one energy's accuracy. The simpler comparisons of rates that are given here weren't tested themselves, and neither they nor the methods' agreement should be read as a forecast of whether or where a film grows. Each surface is one small, ideal patch, which is taken to stay as it is. A rate is that of the most reactive site that was found, however scarce, so a face with few such sites can seem as reactive as one with many. Steps, grain boundaries, dirt, later reactions, the precursor's decomposition in the gas and the growth of nuclei are left out, so a ratio of first steps' rates isn't a film's selectivity. This method's transition states missed our check against measurements: r²SCAN+rVV10 put 18 of 19, mostly of small molecules on silicon and metals, lower against the gas than experiments do, and was off by 0.38 eV on average (76% of their mean size, or 3.7 decades in a rate at 250 °C), and rev-vdW-DF2 by 0.30 eV (59%). A second check judged r²SCAN+rVV10's mean errors by pass marks that we fixed beforehand. Its measurements are mostly of small molecules, and its desorptions mostly of weakly bound ones, near 200 K. The 55 free-energy barriers to desorption from metals were 22% off, mostly too high, which passes, but is no better than guessing one value for all (rev-vdW-DF2 was 30% off, mostly too low, and misses). Without Au and Ag r²SCAN+rVV10's error is 32%, which would miss. The 31 on bare oxides and graphite were 18% off, which passes (rev-vdW-DF2 was 29% off, and misses). The 20 prefactors of desorption were 1.5 decades off, mostly too high, which only just passes, but is no better than guessing one value for all. The 16 free-energy barriers to a first reaction on metals were 26% off, mostly too low, which misses (rev-vdW-DF2 was 26% off, mostly too low, and misses). The 14 free-energy barriers to a layer's decomposition on metals were 51% off, mostly too high, which misses, and is no better than guessing one value for all (rev-vdW-DF2 was 50% off, and misses). The worst was four times too high, in a perfect layer that left its fragments no free site, and 3 more layers gave no value. The 10 chances that a precursor reacts at a collision were 4.2 decades off, too high in 8, which misses, and is no better than guessing one value for all (rev-vdW-DF2 was 4.0 decades off, too high in 8, and misses). About half of those references are our estimates from the dose that saturates a face, whereas the calculation is for its best site. The 12 chances that H₂ or CH₄ reacts at a collision with a metal were 1.6 decades off, too high in 12, which passes (rev-vdW-DF2 was 1.0 decades off, too high in 10, and passes). The 43 full layers' densities were 27% off, which misses. On metals the outcome was right for 42 of 43 molecules that react on heating, and 18 of 27 that leave whole, which misses. Another 5 of its slowest cases hadn't ended. No rate was checked for a precursor of Mo, Ru or Hf, on a native oxide, or for any precursor on a layer. The Al₂O₃ slab isn't in its lowest form. The values here count from the slab as it was prepared, unless they say otherwise.", "definitions": "Energies are electronic ones, in eV, with no zero-point term. A binding energy, a top and a reaction energy count from the surface and the molecule apart, and are negative where they lie lower. A reaction's top is its highest saddle, or what stands in for one, and its products may lie higher still. Its barrier is that top above the whole molecule's bound state, as it's given. No barrier was searched between that state and the gas or a path's start, so the desorption barrier is taken as the binding's size. A reaction's values are those of the site where its path was followed, and its product may lie lower at another. A table of the fastest reaction's rates takes each method's own fastest at each temperature. But on a layer each reaction's way in from the gas was followed too, and gives the top where it's the harder step. A layer's loss counts from the intact layer, with any co-reactant apart. It's that of one of the better-held molecules, so a weaker one may go sooner, and the last ones later. A method that has no value for it is given r²SCAN+rVV10's in the fates. Those and the uptakes are a freshly dosed layer's, before any co-reactant. A star marks what is bound to the surface, and ·H a molecule or ligand that has taken up a hydrogen.", "rates": {"about": "Rates are by transition-state theory, from each named method's energies on r²SCAN+rVV10's structures, with a value for each temperature. The spread is the range of the methods' logarithms. rev-vdW-DF2 and optB88-vdW are close kin, so their agreement shows little. Gases are ideal, with their translation, rigid rotation, symmetry number and spin. Calculated vibrations are r²SCAN+rVV10's harmonic ones, of the whole molecule and of the surface's light atoms that it engages. A small imaginary one counts as real, and any under 50 cm⁻¹ is raised to that. Estimated vibrations come from a rule of ours, which turns a gas's rigid motions into soft vibrations and is fitted to calculated ones, so their prefactors are only typical ones. On 919 calculated states, most of them outside that fit, it misses the free energy's thermal part by 12% on average (about 13-fold in a rate at 280 °C), and by far more with bulky ligands, so it's shifted to match a like calculated state where there is one. For a bulky precursor that is bonded or reacting on an insulator's layer, that shift instead comes from fits of ours to how tightly its structure is held, made on about 4,000 calculated states. With each face left out in turn, they miss those states' thermal part by 5% on average (about threefold in a rate at 250 °C). They're less sure in the most crowded states, and at a top that is no saddle. On a conductor's layer the same fits are used, and are less sure, since they were made on insulators. They're corrected there by half of their mean miss on the clean face, for that precursor or else for others. Every site is taken to cover 0.2 nm², to match the calculated one, to ignore its neighbours and to trap each molecule that strikes it while it's empty. Desorption follows from that by detailed balance. “At once” marks a constant over kT/h, about 10¹³ s⁻¹, where this theory fails and no spread is given. A reaction's rate is how fast an unreacted site is converted for good, if that were its only reaction. A product can fall back until its by-product leaves, or until a further step uses it up, which is assumed to take a second. Only the time that a site spends unreacted is counted, so a rate can exceed that step's. A reaction with no barrier, whose product lies below the bound molecule, is taken straight from the gas, with no wait as that molecule, so its rate is an upper limit. A layer's group that leaves as a molecule counts as lost only once it's in the gas. An H atom that splits off an arriving molecule on a metal is assumed not to return. The rate includes the wait for a molecule, so it can't exceed the collisions, and methods that all reach that limit may still differ on the barrier. Tunnelling, other conformers and a weakly bound molecule's free gliding are left out, so the spread isn't the whole error. These are single steps on an ideal face, and not rates of growth.", "celsius": [150, 250, 350], "pressures_Pa": {"precursor": 10, "inhibitor": 100, "co-reactant": 100}}, "surfaces": {"Ru(0001)": {"is": "bare Ru(0001)", "work_function_eV": {"r²SCAN+rVV10": 5.15}}, "Al₂O₃": {"is": "amorphous Al₂O₃ with 7.2 OH per nm²", "note": "This is one patch of 1.1 nm² of one glass, whose sites differ from each other and from other patches'.", "slab's_band_edges_from_the_vacuum_eV": {"r²SCAN+rVV10": {"highest_filled": -6.72, "lowest_empty": -2.14}, "HSE06-D3(BJ)": {"highest_filled": -7.6, "lowest_empty": -1.92}}}}, "precursor_on_the_clean_surfaces": {"Ru(0001)": {"cell": "1.01 nm², 64 atoms before the gas, 3×3 k-points and 510 eV", "whole_molecule": {"held_by": "3 bonds between its Al and the face's Ru and 3 bonds between its C and the face's Ru", "shortest_distances_Å": {"its Al to the face's Ru": 2.47, "its C to the face's Ru": 2.33}, "its_most_stretched_bond": "Al–C, by 8%", "bader_charge_of_the_bound_molecule_e": 0.41, "binding_energy_eV": {"r²SCAN+rVV10": -2.29, "rev-vdW-DF2": -1.81, "optB88-vdW": -1.68, "spread": "0.61 eV (27%)"}, "vibrations": "calculated", "desorption": {"log10_prefactor_per_second_at_250_C": 19.2, "log10_rate_constant_per_second": {"r²SCAN+rVV10": [-7.6, -2.5, 1.0], "rev-vdW-DF2": [-1.8, 2.2, 4.9], "optB88-vdW": [-0.3, 3.5, 6.0], "spread": [7.3, 6.0, 5.0]}}}, "fastest_reaction_by_r²SCAN+rVV10_at_250_C": {"equation": "AlMe₃ → AlCH₃* + CH₃* + CH₃*, in which further bonds part too", "doubts": ["Some of these results are doubtful; see the notes after them."], "sort": "scission of its Al–Me bond", "bader_charge_of_the_gas's_atoms_at_its_end_e": 0.51, "reaction_energy_eV": {"r²SCAN+rVV10": -3.35, "rev-vdW-DF2": -2.96, "optB88-vdW": -2.66, "spread": "0.69 eV (21%)"}, "vibrations": "calculated", "notes_on_the_results": {"doubts": ["No barrier was found on the path to its product, so its rate is an upper limit.", "Bonds other than its own changed too, and the energies include that.", "Its reaction energy is that of a lower form of the product, to which no way was calculated."]}}, "log10_rate_of_the_fastest_reaction_per_site_per_second": {"r²SCAN+rVV10": [4.5, 4.4, 4.4], "rev-vdW-DF2": [4.5, 4.4, 4.4], "optB88-vdW": [4.5, 4.4, 4.4], "spread": [0.0, 0.0, 0.0]}, "other_reactions": [{"equation": "AlMe₃ → C₃H₈Al* + H*, by C–H scission", "doubts": ["Some of these results are doubtful; see the notes after them."], "notes_on_the_results": {"doubts": ["Another proposed path, which might be lower, came to nothing in DFT."]}}]}, "Al₂O₃": {"cell": "1.11 nm², 111 atoms before the gas, 1×1 k-points and 540 eV", "doubts": ["Some of these results are doubtful; see the notes after them."], "whole_molecule": {"held_by": "1 bond between its Al and the face's O", "shortest_distances_Å": {"its Al to the face's O": 1.9}, "bader_charge_of_the_bound_molecule_e": 0.04, "binding_energy_eV": {"r²SCAN+rVV10": -1.9, "rev-vdW-DF2": -1.61, "optB88-vdW": -1.78, "HSE06-D3(BJ)": -1.93, "ωB97M-V": -1.89, "spread": "0.32 eV (17%)"}, "vibrations": "calculated", "desorption": {"log10_prefactor_per_second_at_250_C": 18.7, "log10_rate_constant_per_second": {"r²SCAN+rVV10": [-2.3, 1.7, 4.4], "rev-vdW-DF2": [1.2, 4.5, 6.8], "optB88-vdW": [-0.9, 2.9, 5.4], "HSE06-D3(BJ)": [-2.7, 1.4, 4.2], "ωB97M-V": [-2.2, 1.8, 4.5], "spread": [3.9, 3.1, 2.6]}}}, "fastest_reaction_by_r²SCAN+rVV10_at_250_C": {"equation": "O–H* + AlMe₃ → O–AlMe₂* + CH₄", "doubts": ["Some of these results are doubtful; see the notes after them."], "sort": "exchange of its Me with the face's O–H", "lengths_at_its_top_Å": {"O–H, parting": 1.27, "Al–C, parting": 2.11, "H–C, forming": 1.4, "Al–O, forming": 3.12}, "barrier_eV": {"r²SCAN+rVV10": 0.37, "rev-vdW-DF2": 0.29, "optB88-vdW": 0.31, "HSE06-D3(BJ)": 0.49, "ωB97M-V": 0.56, "spread": "0.27 eV (73%)"}, "top_eV": {"r²SCAN+rVV10": -1.53, "rev-vdW-DF2": -1.31, "optB88-vdW": -1.48, "HSE06-D3(BJ)": -1.45, "ωB97M-V": -1.33, "spread": "0.22 eV (14%)"}, "reaction_energy_with_the_by_product_in_the_gas_eV": {"r²SCAN+rVV10": -3.37, "rev-vdW-DF2": -3.1, "optB88-vdW": -3.31, "HSE06-D3(BJ)": -3.34, "ωB97M-V": -3.35, "spread": "0.27 eV (8%)"}, "desorption_barrier_of_the_by_product_eV": {"r²SCAN+rVV10": 0.2, "rev-vdW-DF2": 0.19, "optB88-vdW": 0.27, "HSE06-D3(BJ)": 0.23, "ωB97M-V": 0.22, "spread": "0.08 eV (40%)"}, "vibrations": "calculated", "log10_prefactor_per_second_at_250_C": 12.8, "notes_on_the_results": {"doubts": ["Another proposed path, which might be lower, came to nothing in DFT."]}}, "log10_rate_of_the_fastest_reaction_per_site_per_second": {"r²SCAN+rVV10": [4.5, 4.4, 4.4], "rev-vdW-DF2": [4.5, 4.4, 4.4], "optB88-vdW": [4.5, 4.4, 4.4], "HSE06-D3(BJ)": [4.5, 4.4, 4.4], "ωB97M-V": [4.5, 4.4, 4.4], "spread": [0.0, 0.0, 0.0]}, "other_reactions": [{"equation": "AlMe₃ → AlMe₂* + Me*", "doubts": ["Some of these results are doubtful; see the notes after them."], "r²SCAN+rVV10": {"reaction_energy_eV": -1.95}, "notes_on_the_results": {"doubts": ["At 250 °C its product mostly falls back.", "Its reaction energy is that of a lower form of the product, to which no way was calculated."]}}], "notes_on_the_results": {"doubts": ["One of the face's protons moved to, or well towards, another atom under the bound molecule. The binding includes that, and no barrier to it was searched for."]}}}, "inhibitor_on_the_clean_surfaces": {"Ru(0001)": {"cell": "1.01 nm², 64 atoms before the gas, 3×3 k-points and 510 eV", "whole_molecule": {"held_by": "2 bonds between its N and the face's Ru", "shortest_distances_Å": {"its N to the face's Ru": 2.3}, "its_most_stretched_bond": "Si–N, by 4%", "bader_charge_of_the_bound_molecule_e": 0.05, "binding_energy_eV": {"r²SCAN+rVV10": -2.08, "rev-vdW-DF2": -1.63, "optB88-vdW": -1.66, "spread": "0.45 eV (22%)"}, "vibrations": "calculated", "desorption": {"log10_prefactor_per_second_at_250_C": 20.5, "log10_rate_constant_per_second": {"r²SCAN+rVV10": [-3.6, 1.0, 4.1], "rev-vdW-DF2": [1.7, 5.3, 7.8], "optB88-vdW": [1.4, 5.0, 7.5], "spread": [5.3, 4.3, 3.7]}}}, "fastest_reaction_by_r²SCAN+rVV10_at_250_C": {"equation": "SiMe₂(NMe₂)₂ → C₆H₁₇N₂Si* + H*, by C–H scission", "doubts": ["Some of these results are doubtful; see the notes after them."], "sort": "scission of one of its C–H bonds", "lengths_at_its_top_Å": {"C–H, parting": 1.42}, "bader_charge_of_the_gas's_atoms_at_its_end_e": -0.55, "barrier_eV": {"r²SCAN+rVV10": 0.23, "rev-vdW-DF2": 0.26, "optB88-vdW": 0.39, "spread": "0.16 eV (70%)"}, "top_eV": {"r²SCAN+rVV10": -1.84, "rev-vdW-DF2": -1.37, "optB88-vdW": -1.27, "spread": "0.57 eV (31%)"}, "reaction_energy_eV": {"r²SCAN+rVV10": -2.75, "rev-vdW-DF2": -2.23, "optB88-vdW": -2.15, "spread": "0.60 eV (22%)"}, "vibrations": "calculated", "log10_prefactor_per_second_at_250_C": 12.3, "notes_on_the_results": {"doubts": ["Its reaction energy is that of a lower form of the product, to which no way was calculated."]}}, "log10_rate_of_the_fastest_reaction_per_site_per_second": {"r²SCAN+rVV10": [5.3, 5.3, 5.2], "rev-vdW-DF2": [5.3, 5.3, 5.2], "optB88-vdW": [5.3, 5.3, 5.2], "spread": [0.0, 0.0, 0.0]}, "other_reactions": [{"equation": "SiMe₂(NMe₂)₂ → SiMe₂(NMe₂)* + NMe₂*", "r²SCAN+rVV10": {"reaction_energy_eV": -2.41}, "notes_on_the_results": {"doubts": ["At 250 °C its product mostly falls back."]}}]}, "Al₂O₃": {"cell": "1.11 nm², 111 atoms before the gas, 1×1 k-points and 540 eV", "whole_molecule": {"held_by": "1 bond between its N and the face's Al and 1 hydrogen bond between its N and the face's H", "shortest_distances_Å": {"its N to the face's Al": 2.14, "its N to the face's H": 1.72}, "its_most_stretched_bond": "Si–N, by 6%", "bader_charge_of_the_bound_molecule_e": 0.06, "binding_energy_eV": {"r²SCAN+rVV10": -1.41, "rev-vdW-DF2": -1.26, "optB88-vdW": -1.57, "HSE06-D3(BJ)": -1.4, "ωB97M-V": -1.52, "spread": "0.31 eV (22%)"}, "vibrations": "calculated", "desorption": {"log10_prefactor_per_second_at_250_C": 21.1, "log10_rate_constant_per_second": {"r²SCAN+rVV10": [6.0, 8.9, 10.8], "rev-vdW-DF2": [7.7, 10.3, 12.0], "optB88-vdW": [4.1, 7.4, 9.6], "HSE06-D3(BJ)": [6.1, 9.0, 10.9], "ωB97M-V": [4.6, 7.8, 9.9], "spread": [3.6, 2.9, 2.4]}}}, "fastest_reaction_by_r²SCAN+rVV10_at_250_C": {"equation": "O–H* + SiMe₂(NMe₂)₂ → O–SiMe₂(NMe₂)* + HNMe₂", "sort": "exchange of its NMe₂ with the face's O–H", "lengths_at_its_top_Å": {"O–H, parting": 1.28, "H–N, forming": 1.19, "Si–O, forming": 2.71}, "barrier_eV": {"r²SCAN+rVV10": 0.86, "rev-vdW-DF2": 0.81, "optB88-vdW": 0.89, "HSE06-D3(BJ)": 0.98, "ωB97M-V": 1.01, "spread": "0.20 eV (23%)"}, "top_eV": {"r²SCAN+rVV10": -0.55, "rev-vdW-DF2": -0.45, "optB88-vdW": -0.68, "HSE06-D3(BJ)": -0.42, "ωB97M-V": -0.51, "spread": "0.26 eV (47%)"}, "desorption_barrier_of_the_by_product_eV": {"r²SCAN+rVV10": 0.49, "rev-vdW-DF2": 0.39, "optB88-vdW": 0.53, "HSE06-D3(BJ)": 0.47, "ωB97M-V": 0.49, "spread": "0.14 eV (29%)"}, "vibrations": "calculated", "log10_prefactor_per_second_at_250_C": 11.7}, "log10_rate_of_the_fastest_reaction_per_site_per_second": {"r²SCAN+rVV10": [1.9, 0.7, -0.1], "rev-vdW-DF2": [0.8, -0.2, -0.8], "optB88-vdW": [2.3, 2.0, 1.0], "HSE06-D3(BJ)": [0.4, -0.4, -1.1], "ωB97M-V": [0.8, 0.4, -0.3], "spread": [1.9, 2.4, 2.1]}, "other_reactions": [{"equation": "SiMe₂(NMe₂)₂ → SiMe₂(NMe₂)* + NMe₂*, with one of the face's OH pulled off it and onto the Si in the product's settled form, so that the unit has no bond to the face", "doubts": ["Some of these results are doubtful; see the notes after them."], "r²SCAN+rVV10": {"reaction_energy_eV": -1.44}, "notes_on_the_results": {"doubts": ["One of its bonds parts where no saddle was located, so its saddle is that of another stage.", "Its product is a neutral SiC₄H₁₃NO with no bond to the face, which could desorb. That wasn't calculated, so its rate isn't that of anything's staying, and leaves out any escape before that product falls back.", "Its reaction energy is that of a lower form of the product, to which no way was calculated."]}}]}}, "inhibitor_layers": {"Ru(0001)": {"form": "a layer of SiC₆H₁₇N₂ from SiMe₂(NMe₂)₂, held by C–Ru and N–Ru bonds (SiMe₂(NMe₂)₂ → SiC₆H₁₇N₂* + ½ H₂)", "molecules_in_the_cell": 3, "molecules_per_nm2": 1.9, "height_Å": 5.5, "bonds_to_the_face": {"C–Ru": {"for_each_molecule": 1.7, "mean_Å": 2.22}, "N–Ru": {"for_each_molecule": 1.3, "mean_Å": 2.29}}, "share_of_the_face_hidden_from_above": 0.93, "widest_opening_from_above_Å": 1.3, "widest_opening_with_one_missing_Å": 5.4, "energy_of_adding_the_first_eV": {"r²SCAN+rVV10": -2.2, "rev-vdW-DF2": -1.79, "optB88-vdW": -1.77, "spread": "0.43 eV (20%)"}, "loss_by_heat": {"equation": "C₆H₁₇N₂Si* → CH₂* + C₅H₁₅N₂Si*", "doubts": ["Only the scission of one of each molecule's Si–C bonds was searched. Its other bonds may part far sooner.", "Some of these results are doubtful; see the notes after them."], "top_eV": {"r²SCAN+rVV10": 0.22, "rev-vdW-DF2": 0.22, "optB88-vdW": 0.38, "spread": "0.16 eV (73%)"}, "reaction_energy_eV": {"r²SCAN+rVV10": -0.59, "rev-vdW-DF2": -0.53, "optB88-vdW": -0.32, "spread": "0.27 eV (46%)"}, "vibrations": "calculated and estimated", "log10_rate_of_crossing_its_top_per_molecule_per_second": {"r²SCAN+rVV10": [10.8, 11.1, 11.4], "rev-vdW-DF2": [10.8, 11.2, 11.4], "optB88-vdW": [8.9, 9.6, 10.1], "spread": [1.9, 1.6, 1.3]}, "notes_on_the_results": {"doubts": ["By r²SCAN+rVV10 at 250 °C its product mostly falls back, so its rate of crossing is an upper limit on its decomposing by this path.", "In C₆H₁₇N₂Si* → CH₂* + C₅H₁₅N₂Si* nothing was followed to the gas. Its products were reached by no joined path, and may still lie far above their lowest places. So the molecule may decompose nearly as fast as it crosses that top.", "Its reaction energy is that of a lower form of the product, to which no way was calculated."]}}, "loss_by_H₂O": {"equation": "C₆H₁₇N₂Si* + H₂O → SiMe₂(NMe₂)₂ + OH*", "doubts": ["Some of these results are doubtful; see the notes after them."], "top_eV": {"r²SCAN+rVV10": 0.38, "rev-vdW-DF2": 0.51, "optB88-vdW": 0.49, "spread": "0.13 eV (34%)"}, "reaction_energy_with_the_by_product_in_the_gas_eV": {"r²SCAN+rVV10": 0.78, "rev-vdW-DF2": 0.56, "optB88-vdW": 0.63, "spread": "0.22 eV (28%)"}, "vibrations": "calculated", "log10_rate_per_molecule_per_second": {"r²SCAN+rVV10": [-1.4, -0.7, -0.3], "rev-vdW-DF2": [-3.0, -2.0, -1.3], "optB88-vdW": [-2.7, -1.8, -1.1], "spread": [1.6, 1.3, 1.0]}, "notes_on_the_results": {"doubts": ["The layer is crowded, in that its weakest molecule gains 1.4 eV less than a lone one in r²SCAN+rVV10. Any one molecule's loss can relieve that, so a fast loss may only thin the layer."]}}}, "Al₂O₃": {"form": "a layer of SiC₄H₁₂N from SiMe₂(NMe₂)₂, held by Si–O bonds, in place of some of the face's H (SiMe₂(NMe₂)₂ + H* → SiC₄H₁₂N* + C₂H₇N)", "molecules_in_the_cell": 2, "molecules_per_nm2": 1.8, "height_Å": 3.6, "bonds_to_the_face": {"Si–O": {"for_each_molecule": 1.0, "mean_Å": 1.65}}, "hydrogen_bonds": {"the face's O–H to its N": {"for_each_molecule": 1.0, "mean_Å": 2.12}}, "share_of_the_face_hidden_from_above": 0.73, "widest_opening_from_above_Å": 3.0, "widest_opening_with_one_missing_Å": 7.0, "face's_protons_left_in_the_cell": {"O–H": 6}, "energy_of_adding_the_first_eV": {"r²SCAN+rVV10": -1.49, "rev-vdW-DF2": -1.36, "optB88-vdW": -1.55, "HSE06-D3(BJ)": -1.55, "ωB97M-V": -1.46, "spread": "0.19 eV (13%)"}, "loss_by_heat": {"equation": "C₄H₁₂NOSi* + H* → C₄H₁₃NOSi", "doubts": ["Some of these results are doubtful; see the notes after them."], "top_eV": {"r²SCAN+rVV10": 0.45, "rev-vdW-DF2": 0.39, "optB88-vdW": 0.4, "HSE06-D3(BJ)": 0.48, "ωB97M-V": 0.55, "spread": "0.16 eV (36%)"}, "note": "In r²SCAN+rVV10 its top is crossed far faster than this, and the rate is set by the escape of what leaves.", "reaction_energy_with_the_by_product_adsorbed_eV": {"r²SCAN+rVV10": 0.38, "rev-vdW-DF2": 0.32, "optB88-vdW": 0.3, "HSE06-D3(BJ)": 0.41, "ωB97M-V": 0.39, "spread": "0.11 eV (29%)"}, "reaction_energy_with_the_by_product_in_the_gas_eV": {"r²SCAN+rVV10": 1.76, "rev-vdW-DF2": 1.56, "optB88-vdW": 1.81, "HSE06-D3(BJ)": 1.86, "ωB97M-V": 1.78, "spread": "0.30 eV (17%)"}, "vibrations": "calculated", "log10_rate_per_molecule_per_second": {"r²SCAN+rVV10": [-0.3, 3.5, 6.0], "rev-vdW-DF2": [2.1, 5.4, 7.7], "optB88-vdW": [-0.9, 3.0, 5.6], "HSE06-D3(BJ)": [-1.5, 2.5, 5.2], "ωB97M-V": [-0.5, 3.3, 5.9], "spread": [3.6, 2.9, 2.5]}, "notes_on_the_results": {"doubts": ["The layer is crowded, in that its weakest molecule gains 0.3 eV less than a lone one in r²SCAN+rVV10. Any one molecule's loss can relieve that, so a fast loss may only thin the layer."]}}, "loss_by_H₂O": {"equation": "C₄H₁₂NOSi* + H₂O → C₄H₁₃NOSi + OH*", "doubts": ["Some of these results are doubtful; see the notes after them."], "top_eV": {"r²SCAN+rVV10": 0.3, "rev-vdW-DF2": 0.44, "optB88-vdW": 0.41, "HSE06-D3(BJ)": 0.47, "ωB97M-V": 0.41, "spread": "0.17 eV (57%)"}, "reaction_energy_with_the_by_product_in_the_gas_eV": {"r²SCAN+rVV10": 0.99, "rev-vdW-DF2": 0.95, "optB88-vdW": 1.17, "HSE06-D3(BJ)": 1.11, "ωB97M-V": 1.06, "spread": "0.22 eV (22%)"}, "vibrations": "calculated", "log10_rate_per_molecule_per_second": {"r²SCAN+rVV10": [-3.0, -1.5, -1.0], "rev-vdW-DF2": [-4.1, -2.9, -2.1], "optB88-vdW": [-5.1, -2.8, -1.9], "HSE06-D3(BJ)": [-4.5, -3.1, -2.3], "ωB97M-V": [-3.9, -2.5, -1.8], "spread": [2.1, 1.6, 1.3]}, "notes_on_the_results": {"doubts": ["The layer is crowded, in that its weakest molecule gains 0.3 eV less than a lone one in r²SCAN+rVV10. Any one molecule's loss can relieve that, so a fast loss may only thin the layer."]}}}}, "precursor_on_a_full_layer": {"Ru(0001)": {"note": "These take the layer as given, though r²SCAN+rVV10 doesn't show it to stay at 150 or 250 or 350 °C.", "cell": "1.57 nm², with 178 atoms in the slab and its layer, 2×2 k-points and a cutoff of 510 eV", "not_searched": ["The products of an attack at the N that anchors the inhibitor, with a ligand going to the face's Ru didn't keep their bonds as DFT relaxed them."], "whole_molecule": {"held_by": "bonding of its Al to an inhibitor's N", "shortest_distances_Å": {"its Al to an inhibitor's N": 2.08}, "height_of_its_Al_above_the_undisturbed_layer's_highest_heavy_atom_Å": 1.1, "bader_charge_of_the_bound_molecule_e": -0.01, "binding_energy_eV": {"r²SCAN+rVV10": -1.13, "rev-vdW-DF2": -0.93, "optB88-vdW": -1.08, "spread": "0.20 eV (18%)"}, "vibrations": "estimated", "desorption": {"log10_prefactor_per_second_at_250_C": 18.3, "log10_rate_constant_per_second": {"r²SCAN+rVV10": [5.8, 8.2, 9.8], "rev-vdW-DF2": [8.2, 10.1, 11.4], "optB88-vdW": [6.5, 8.7, 10.3], "spread": [2.4, 1.9, 1.6]}}}, "fastest_reaction_by_r²SCAN+rVV10_at_250_C": {"equation": "AlMe₃ → C₃H₈Al* + H*, by C–H scission, where the product has changes beyond this equation (1 CH₂ parted from the Al)", "doubts": ["Some of these results are doubtful; see the notes after them."], "sort": "scission of one of its C–H bonds", "lengths_at_its_top_Å": {"C–H, parting": 1.51}, "barrier_eV": {"r²SCAN+rVV10": 0.16, "rev-vdW-DF2": 0.39, "optB88-vdW": 0.74, "spread": "0.58 eV (362%)"}, "reaction_energy_eV": {"r²SCAN+rVV10": -1.66, "rev-vdW-DF2": -1.2, "optB88-vdW": -0.97, "spread": "0.69 eV (42%)"}, "vibrations": "estimated", "log10_prefactor_per_second_at_250_C": 10.6, "notes_on_the_results": {"doubts": ["By r²SCAN+rVV10 at 250 °C its H could return within a second, so its rate holds only if that H is carried off.", "Its saddle wasn't followed down to the reactants and the products.", "The search moved inhibitors by up to 2.6 Å across the face, and the energies include that. No barrier to those moves was calculated, so the layer may block more than this shows.", "Other bonds changed too, or an inhibitor was pushed up, and the energies include that."]}}, "log10_rate_of_the_fastest_reaction_per_site_per_second": {"r²SCAN+rVV10": [4.5, 4.4, 4.3], "rev-vdW-DF2": [3.8, 2.4, 1.5], "optB88-vdW": [1.5, 0.5, -0.1], "spread": [3.0, 3.9, 4.4]}}, "Al₂O₃": {"note": "These take the layer as given, though r²SCAN+rVV10 doesn't show it to stay at 250 or 350 °C.", "cell": "1.11 nm², with 145 atoms in the slab and its layer, 1×1 k-points and a cutoff of 540 eV", "whole_molecule": {"held_by": "bonding of its Al to the face's O", "shortest_distances_Å": {"its Al to the face's O": 1.87}, "height_of_its_Al_above_the_undisturbed_layer's_highest_heavy_atom_Å": -1.1, "bader_charge_of_the_bound_molecule_e": 0.03, "binding_energy_eV": {"r²SCAN+rVV10": -1.7, "rev-vdW-DF2": -1.48, "optB88-vdW": -1.7, "HSE06-D3(BJ)": -1.69, "ωB97M-V": -1.67, "spread": "0.22 eV (13%)"}, "vibrations": "estimated", "desorption": {"log10_prefactor_per_second_at_250_C": 18.9, "log10_rate_constant_per_second": {"r²SCAN+rVV10": [-0.1, 3.5, 6.0], "rev-vdW-DF2": [2.6, 5.7, 7.8], "optB88-vdW": [-0.1, 3.6, 6.0], "HSE06-D3(BJ)": [0.0, 3.6, 6.1], "ωB97M-V": [0.2, 3.8, 6.2], "spread": [2.7, 2.2, 1.8]}}}, "fastest_reaction_by_r²SCAN+rVV10_at_250_C": {"equation": "O–H* + AlMe₃ → O–AlMe₂* + CH₄", "sort": "exchange of its Me with the face's O–H", "lengths_at_its_top_Å": {"O–H, parting": 1.09, "Al–C, parting": 2.23, "H–C, forming": 1.58, "Al–O, forming": 1.87}, "barrier_eV": {"r²SCAN+rVV10": 1.09, "rev-vdW-DF2": 1.03, "optB88-vdW": 1.1, "HSE06-D3(BJ)": 1.13, "ωB97M-V": 1.18, "spread": "0.15 eV (14%)"}, "reaction_energy_with_the_by_product_in_the_gas_eV": {"r²SCAN+rVV10": -2.41, "rev-vdW-DF2": -2.24, "optB88-vdW": -2.38, "HSE06-D3(BJ)": -2.33, "ωB97M-V": -2.38, "spread": "0.17 eV (7%)"}, "desorption_barrier_of_the_by_product_eV": {"r²SCAN+rVV10": 0.22, "rev-vdW-DF2": 0.15, "optB88-vdW": 0.28, "HSE06-D3(BJ)": 0.2, "ωB97M-V": 0.27, "spread": "0.13 eV (59%)"}, "vibrations": "calculated and estimated", "log10_prefactor_per_second_at_250_C": 12.2}, "log10_rate_of_the_fastest_reaction_per_site_per_second": {"r²SCAN+rVV10": [0.1, 2.3, 2.3], "rev-vdW-DF2": [0.8, 1.7, 1.1], "optB88-vdW": [0.0, 2.3, 2.3], "HSE06-D3(BJ)": [-0.4, 2.0, 2.0], "ωB97M-V": [-0.9, 1.5, 1.5], "spread": [1.7, 0.8, 1.2]}}}, "precursor_on_a_layer_with_one_molecule_missing": {"Ru(0001)": {"note": "These take the layer as given, though r²SCAN+rVV10 doesn't show it to stay at 150 or 250 or 350 °C.", "cell": "1.57 nm², with 152 atoms in the slab and its layer, 2×2 k-points and a cutoff of 510 eV", "not_searched": ["No further reaction was searched, since in the learned potential the precursor reacts freely with the face itself."], "whole_molecule": {"held_by": "bonding of its Al to the face's Ru and bonding of its C to the face's Ru", "shortest_distances_Å": {"its Al to the face's Ru": 2.5}, "height_of_its_Al_above_the_undisturbed_layer's_highest_heavy_atom_Å": -2.7, "bader_charge_of_the_bound_molecule_e": 0.26, "binding_energy_eV": {"r²SCAN+rVV10": -2.0, "rev-vdW-DF2": -1.63, "optB88-vdW": -1.61, "spread": "0.39 eV (19%)"}, "vibrations": "estimated", "desorption": {"log10_prefactor_per_second_at_250_C": 19.2, "log10_rate_constant_per_second": {"r²SCAN+rVV10": [-3.8, 0.6, 3.6], "rev-vdW-DF2": [0.6, 4.2, 6.6], "optB88-vdW": [0.9, 4.4, 6.8], "spread": [4.7, 3.8, 3.2]}}}, "fastest_reaction_by_r²SCAN+rVV10_at_250_C": {"equation": "AlMe₃ → its products* (Al–C parted)", "doubts": ["Some of these results are doubtful; see the notes after them."], "sort": "the reaction of a pose as DFT relaxed it", "reaction_energy_eV": {"r²SCAN+rVV10": -2.27, "rev-vdW-DF2": -1.89, "optB88-vdW": -1.81, "spread": "0.46 eV (20%)"}, "vibrations": "estimated", "notes_on_the_results": {"doubts": ["No barrier was found on the path to its product, so its rate is an upper limit.", "That nothing hinders its way from the gas is the learned potential's finding alone."]}}, "log10_rate_of_the_fastest_reaction_per_site_per_second": {"r²SCAN+rVV10": [4.5, 4.4, 3.2], "rev-vdW-DF2": [4.5, 3.8, 1.2], "optB88-vdW": [4.5, 2.9, 0.3], "spread": [0.0, 1.5, 2.9]}, "other_reactions": [{"equation": "AlMe₃ → AlMe₂* + Me*", "doubts": ["Some of these results are doubtful; see the notes after them."], "r²SCAN+rVV10": {"reaction_energy_eV": -2.43}, "notes_on_the_results": {"doubts": ["At 250 °C its product mostly falls back.", "Its saddle wasn't followed down to the reactants and the products."]}}]}, "Al₂O₃": {"note": "These take the layer as given, though r²SCAN+rVV10 doesn't show it to stay at 250 or 350 °C.", "cell": "1.11 nm², with 128 atoms in the slab and its layer, 1×1 k-points and a cutoff of 540 eV", "doubts": ["Some of these results are doubtful; see the notes after them."], "whole_molecule": {"held_by": "bonding of its Al to the face's O", "shortest_distances_Å": {"its Al to the face's O": 1.91}, "height_of_its_Al_above_the_undisturbed_layer's_highest_heavy_atom_Å": -0.5, "bader_charge_of_the_bound_molecule_e": 0.02, "binding_energy_eV": {"r²SCAN+rVV10": -1.81, "rev-vdW-DF2": -1.57, "optB88-vdW": -1.75, "HSE06-D3(BJ)": -1.85, "ωB97M-V": -1.78, "spread": "0.28 eV (15%)"}, "vibrations": "estimated", "desorption": {"log10_prefactor_per_second_at_250_C": 17.7, "log10_rate_constant_per_second": {"r²SCAN+rVV10": [-2.4, 1.4, 4.0], "rev-vdW-DF2": [0.4, 3.7, 6.0], "optB88-vdW": [-1.7, 2.0, 4.5], "HSE06-D3(BJ)": [-2.9, 1.1, 3.8], "ωB97M-V": [-2.0, 1.8, 4.3], "spread": [3.3, 2.6, 2.2]}}}, "fastest_reaction_by_r²SCAN+rVV10_at_250_C": {"equation": "O–H* + AlMe₃ → O–AlMe₂* + CH₄", "doubts": ["Some of these results are doubtful; see the notes after them."], "sort": "exchange of its Me with the face's O–H", "lengths_at_its_top_Å": {"O–H, parting": 1.29, "Al–C, parting": 2.15, "H–C, forming": 1.35, "Al–O, forming": 2.88}, "barrier_eV": {"r²SCAN+rVV10": 0.75, "rev-vdW-DF2": 0.75, "optB88-vdW": 0.8, "HSE06-D3(BJ)": 0.83, "ωB97M-V": 0.88, "spread": "0.13 eV (17%)"}, "reaction_energy_with_the_by_product_in_the_gas_eV": {"r²SCAN+rVV10": -2.79, "rev-vdW-DF2": -2.53, "optB88-vdW": -2.67, "HSE06-D3(BJ)": -2.77, "ωB97M-V": -2.77, "spread": "0.26 eV (9%)"}, "desorption_barrier_of_the_by_product_eV": {"r²SCAN+rVV10": 0.26, "rev-vdW-DF2": 0.24, "optB88-vdW": 0.34, "HSE06-D3(BJ)": 0.29, "ωB97M-V": 0.29, "spread": "0.10 eV (38%)"}, "vibrations": "calculated and estimated", "log10_prefactor_per_second_at_250_C": 11.3, "notes_on_the_results": {"doubts": ["Other bonds changed too, or an inhibitor was pushed up, and the energies include that."]}}, "log10_rate_of_the_fastest_reaction_per_site_per_second": {"r²SCAN+rVV10": [3.3, 4.3, 4.4], "rev-vdW-DF2": [3.4, 4.3, 4.1], "optB88-vdW": [2.8, 4.1, 4.3], "HSE06-D3(BJ)": [2.4, 4.0, 4.3], "ωB97M-V": [1.9, 3.6, 4.2], "spread": [1.5, 0.7, 0.3]}, "other_reactions": [{"equation": "AlMe₃ → AlMe₂* + Me*", "doubts": ["Some of these results are doubtful; see the notes after them."], "r²SCAN+rVV10": {"reaction_energy_eV": -1.93}, "notes_on_the_results": {"doubts": ["At 250 °C its product mostly falls back.", "Other bonds changed too, or an inhibitor was pushed up, and the energies include that."]}}], "notes_on_the_results": {"doubts": ["A proton of the surface has already moved in the bound state, from which no path was searched, so a barrier from it is an upper limit, and a rate that waits on it a lower one.", "Other bonds changed too, or an inhibitor was pushed up, and the energies include that."]}}}, "comparison": {"about": "These are calculated steps on ideal slabs, and no forecast of whether or where a film grows, even where the methods agree. A rule that we built on such steps called 22 of 50 published cases of selective deposition rightly (44%), where always saying “no selectivity” gets 25. What follows comes from the same states as the rates above. The precursor's uptake is how often an empty site gains it for at least a second. Where the bound molecule stays that long, every collision is assumed to count, less any that a calculated saddle before that state turns back. Otherwise it's the collisions times the chance of its likeliest reaction that leaves its central atom there. It has a range where a product can fall back or carry that atom off, or where the whole molecule, if it ignored its neighbours, would fill most sites but leaves within a second, as the further step that uses that state up takes a second or no time. Where r²SCAN+rVV10 has a by-product leave within that second, its calculated exit is the further step, and gives no range. By our own criterion the inhibitor stays where a lone molecule takes the layer's form within 100 s at 100 Pa, and then can't return to the gas within a second. A form that loses an H to a metal, or an acidic one to a bare metallic nitride's N or a metal's adsorbed O (whose hop to the metal is assumed), stays instead unless it's over 0.2 eV uphill in free energy, with that H adsorbed or gone as H₂ at 0.1 Pa, and always where we lack the H's energy. The layer is then taken to be complete, unless heat removes one of its molecules, or takes one over the top of a scission on a metal (other than a β hydrogen's), within a second, which may only thin it, and the precursor then has no rate. Nor has it where a form that wouldn't last crosses such a top, or loses one of two fragments other than H, sooner than it returns to the gas. Otherwise, where no form stays the surface is taken to be clean, though a few molecules may still break there, and where only another form does, whose layer wasn't calculated, the precursor has no rate. A layer is full by our own cut-off on what a further molecule gains, and a missing molecule's site is as it was before the inhibitor came. Further bonds, cross-links and reactions of a molecule's leftover ligands are left out, and only a few sorts of loss were searched. A form that has given off a by-product is assumed not to return, though on a hydroxylated oxide it might, by taking a neighbouring OH's proton.", "the_inhibitor's_fate": {"Ru(0001)": {"note": "These leave out a possible way of decomposing, which wasn't searched.", "r²SCAN+rVV10": ["thins or decomposes", "thins or decomposes", "thins or decomposes"], "rev-vdW-DF2": ["thins or decomposes", "thins or decomposes", "thins or decomposes"], "optB88-vdW": ["thins or decomposes", "thins or decomposes", "thins or decomposes"]}, "Al₂O₃": {"r²SCAN+rVV10": ["stays", "thins or decomposes", "thins or decomposes"], "rev-vdW-DF2": ["thins or decomposes", "thins or decomposes", "thins or decomposes"], "optB88-vdW": ["stays", "thins or decomposes", "thins or decomposes"], "HSE06-D3(BJ)": ["stays", "thins or decomposes", "thins or decomposes"], "ωB97M-V": ["stays", "thins or decomposes", "thins or decomposes"]}}, "log10_of_the_precursor's_uptake_on_Ru(0001)_over_that_on_Al₂O₃": {"without the inhibitor": {"r²SCAN+rVV10": [0.0, 0.0, 0.0], "rev-vdW-DF2": [0.0, 0.0, 0.0], "optB88-vdW": [0.0, 0.0, 0.0], "spread": [0.0, 0.0, 0.0]}}, "at_250_C": {"the inhibitor": "By r²SCAN+rVV10, on Ru(0001) the inhibitor thins or decomposes, and on Al₂O₃ it thins or decomposes. On Ru(0001) heat breaks up a better-held molecule of the layer in very roughly 10^-11 s (C₆H₁₇N₂Si* → CH₂* + C₅H₁₅N₂Si*, -0.6 eV), though its fragments may rejoin. What that leaves can differ from the calculated gap. On Ru(0001) H₂O removes a better-held molecule of the layer in about 10^1 s (C₆H₁₇N₂Si* + H₂O → SiMe₂(NMe₂)₂ + OH*, +0.8 eV), which may only thin it, as it's crowded. What that leaves can differ from the calculated gap. On Al₂O₃ heat removes a better-held molecule of the layer in about 10^-3 s (C₄H₁₂NOSi* + H* → C₄H₁₃NOSi, +1.8 eV). What that leaves can differ from the calculated gap. On Al₂O₃ H₂O removes a better-held molecule of the layer in about 10^2 s (C₄H₁₂NOSi* + H₂O → C₄H₁₃NOSi + OH*, +1.0 eV), which may only thin it, as it's crowded. What that leaves can differ from the calculated gap.", "without the inhibitor": "By r²SCAN+rVV10, on Ru(0001) the precursor binds by 2.3 eV and stays, and is assumed to be taken up at every collision, which is an upper limit, as any barrier on its way in is left out. On Al₂O₃ the precursor is taken up by reacting (O–H* + AlMe₃ → O–AlMe₂* + CH₄), at about 10^4 s⁻¹. Its calculated uptake is within tenfold on the two by all 3 methods. It's over 1 s⁻¹ on both by all 3 methods."}}, "run_times": {"about": "Measured hours of all the calculations that this pair draws on, most of which other records share. A card is a GPU.", "programs": ["dft", "dft", "PET-MAD-S 1.6.0", "simple-dftd3 1.7"], "r²SCAN+rVV10": {"core_hours": 1515.19}, "rev-vdW-DF2": {"core_hours": 202.14}, "optB88-vdW": {"core_hours": 212.2}, "HSE06-D3(BJ)": {"core_hours": 22.38, "card_hours": 0.2}, "ωB97M-V": {"core_hours": 36.16, "card_hours": 0.32}, "searches, and other runs": {"core_hours": 747.98, "card_hours": 0.3}}}